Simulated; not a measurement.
{"formula": "Pt5HgP", "space_group": "P4/mmm", "property": "phonon-limited electrical resistivity", "method": {"name": "Harmonic phonons and their coupling to the electrons by linear response in PBEsol, with spin–orbit coupling, and then the Boltzmann equation, whose result our own script scales to the converged plasma energy", "program": "dft", "known_error": "In our tests on 16 heavy metals it gave 0.6 to 1.3 times the measured resistivities, and typically 0.85 times."}, "notes": ["The mesh of phonons stands for a supercell 14 Å wide. The electrons' smearing of 0.4 eV, with which the phonons were calculated, can hide a weak charge-density wave. For the sums over the Fermi surface, the phonons and their coupling were interpolated onto a much denser mesh.", "The resistivity that is given without an axis is the inverse of the conductivity's mean over directions, the mean free path is a mean too, and the plasma energy a root mean square.", "In our tests on 19 superconductors, which were without spin–orbit coupling, λ in PBEsol missed the value inferred from experiment by a factor of 1.4 on average.", "It's in PBEsol since we don't run r²SCAN's linear response with spin–orbit coupling."], "caution": "Some of these results are doubtful; see the notes after them.", "values": {"resistivity_300K_microohm_cm": 22, "resistivity_by_axis_300K_microohm_cm": {"a": 20, "c": 28}, "resistivity_rise_300K_percent_per_K": 0.35, "resistivity_77K_microohm_cm": 4.3, "resistivity_of_8nm_wire_along_best_of_three_axes_300K_microohm_cm": 40, "current_weighted_mean_free_path_300K_nm": 9.7, "drude_lifetime_300K_fs": 16, "electronic_thermal_conductivity_by_wiedemann_franz_300K_W_per_m_K": 34, "plasma_energy_eV": 3.8, "plasma_energy_by_axis_eV": {"a": 3.9, "c": 3.5}, "root_mean_square_fermi_speed_1e6_m_per_s": 0.43, "states_of_both_spins_at_fermi_level_per_eV_per_atom": 0.46, "electron_phonon_coupling_lambda": 0.28, "transport_electron_phonon_coupling": 0.27, "phonon_energy_below_which_half_of_the_transport_coupling_lies_meV": 10, "phonon_energy_below_which_half_of_the_resistivity_at_77K_lies_meV": 9.4}, "structure": {"cell": {"a": 3.934, "c": 7.196}, "sites": [["Pt", "1a", 0, 0, 0], ["Pt", "4i", 0, 0.5, 0.3028], ["Hg", "1c", 0.5, 0.5, 0], ["P", "1b", 0, 0, 0.5]], "relaxed_in": "r²SCAN", "starting_structure": "a calculated one from the Materials Project"}, "ground_state": {"method": "r²SCAN", "program": "dft", "energy_above_hull_meV_per_atom": 0, "magnetic_order": "none"}, "notes_on_the_results": {"notes": ["A separate calculation in r²SCAN, without spin–orbit coupling, found an imaginary harmonic phonon, of 3.9i meV. So the crystal may distort, or its softest phonons may depend much on the method or the meshes, and these values may be well off.", "The values aren't for the structure given, but for the one to which it relaxes again in PBEsol without spin–orbit coupling, where its volume is 1.8% smaller.", "In μΩ cm, the resistivity is 1207 times the transport coupling, λ_tr, over the square of the plasma energy in eV, times 0.97 for how fully 300 K excites the phonons, and times 0.99 for the rest: the current favours the states that scatter least, and the bands change within kT of the Fermi level. The rise with temperature and the value at 77 K are by Ziman's formula, which at 77 K lay 10 to 80% above the full Boltzmann equation in our tests.", "The wire is a square one along a, the best of three directions at right angles, whose walls scatter every electron diffusely. Wires in other directions may differ: in our two tests on cubic metals, they gave up to 7% more in NiAl, and about twice as much in ReO₃.", "The mean free path isn't scaled to the converged plasma energy, and its convergence with the mesh for the Fermi surface wasn't checked. With an eighth of the points on the mesh for the Fermi surface, the resistivity comes out 1% higher, and the wire's differs by under 1%. The density of states on the mesh for the Fermi surface is 6% below the converged one, so λ is probably about as much too low. The figure that is given for the states at the Fermi level is the converged one, and not the mesh's. There were 2 runs, in which the phonons' mesh, the k-points and the Fermi surface's mesh stood for supercells of the following widths. At 12, 35 and 94 Å, the softest phonons depended much on their interpolation, and λ was 0.29. The run at 14, 27 and 110 Å gave this result. At q = (0.5, 0, 0), q = (0.5, 0, 0.5) and q = (0.5, 0.5, 0) in the reciprocal axes of the cell that is given, where a distortion would double the primitive cell, the phonons are merely interpolated, so an instability there could be missed."]}, "run_times": {"this_property": ["PBEsol single point, 2 runs (7 atoms): 5 s (810 k-points) and 6 s (72 k-points) on 4 vCPUs.", "PBEsol relaxation (7 atoms, 384 k-points, 5 steps): 6 s on 4 vCPUs (AMD EPYC).", "PBEsol+SOC DFPT electron–phonon coupling with its ground state, Boltzmann resistivity and Eliashberg equations, 2 runs (7 atoms, 18-point q-mesh, 9,216-point fine k- and q-mesh): 23 min (486 k-points) and 24 min (144 k-points) on 60 vCPUs (AMD EPYC).", "Together these used 47 vCPU-hours."]}}